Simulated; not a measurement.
{"formula": "GaAsO3", "space_group": "Pcca", "property": "electric field gradients and quadrupole couplings", "method": {"name": "r²SCAN", "program": "dft", "known_error": "In our tests on 74 crystals, 83 quadrupole couplings of various elements lay typically 10% from the measured ones, and within 25% four times in five, though small ones can be far off."}, "notes": ["The gradients are for atoms at rest. Vzz is the tensor's principal value of largest size. A coupling is the size of eQVzz/h, for the isotope's tabulated quadrupole moment Q (Stone, IAEA, INDC(NDS)-0833, 2021). A site's number counts its element's sites in the structure's order.", "The remaining notes are on the crystal's structure and ground state.", "The gap in r²SCAN is typically 20 to 30% too narrow, by our tests."], "structure": {"cell": {"a": 5.232, "b": 4.862, "c": 9.943}, "sites": [["Ga", "4d", 0.25, 0, 0.1479], ["As", "4e", 0.25, 0.5, 0.4184], ["O", "4c", 0, 0.1463, 0.25], ["O", "8f", 0.0933, 0.2779, 0.5422]], "relaxed_in": "r²SCAN", "starting_structure": "a guess, made by putting other elements into another crystal's structure, and relaxing or resizing it with learned potentials"}, "values": {"sites": {"Ga": {"Vzz_1e21_V_per_m2": -6.48, "asymmetry": 0.67, "isotope": "69Ga", "quadrupole_coupling_size_MHz": 26.8, "highest_NQR_line_MHz": 14.4}, "As": {"Vzz_1e21_V_per_m2": -26.7, "asymmetry": 0.63, "Vzz_axis": "along c", "isotope": "75As", "quadrupole_coupling_size_MHz": 201, "highest_NQR_line_MHz": 107}, "O1": {"Vzz_1e21_V_per_m2": 8.86, "asymmetry": 0.49, "isotope": "17O", "quadrupole_coupling_size_MHz": 5.49, "highest_NQR_line_MHz": 1.58}, "O2": {"Vzz_1e21_V_per_m2": -10.5, "asymmetry": 0.51, "isotope": "17O", "quadrupole_coupling_size_MHz": 6.53, "highest_NQR_line_MHz": 1.87}}}, "ground_state": {"method": "r²SCAN", "program": "dft", "energy_above_hull_meV_per_atom": 128, "magnetic_order": "none"}, "notes_on_the_results": {"notes": ["By Löwdin's projections, As's p orbital along the axis of Vzz holds 0.85 electrons, and the two across it 0.56 each on average. These counts move charge from anions to cations, so they compare only between sites with like neighbours, and to about 0.03 electron. In our tests such counts followed large changes of a gradient, but not always those of about 10%."]}, "run_times": {"this_property": ["r²SCAN single point with electric field gradients (20 atoms, 168 k-points): 29 s on 4 vCPUs (Intel Xeon).", "r²SCAN single point (20 atoms, 168 k-points): 50 s on 4 vCPUs (Intel Xeon).", "Together these used 5.3 vCPU-minutes."]}}